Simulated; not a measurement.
{"formula": "CrTi4Se8", "space_group": "C2/m", "property": "altermagnetism and spin splitting", "method": {"name": "r²SCAN", "program": "dft", "known_error": "Its classing of a given order agreed with a second analysis for all 137 antiferromagnets in our tests, so it is as sure as the calculated order and structure."}, "notes": ["In the calculated order, spins are opposed in all of the Cr–Cr pairs at 7.12 Å and in none at 7.16 Å. The real crystal's pattern can be another.", "The remaining notes are on the crystal's structure and ground state.", "Without a U, r²SCAN can turn an insulating sulfide or selenide with moments into a metal, as r²SCAN did GaV₄S₈ in our tests, though most such metals had no gap in HSE06 either.", "r²SCAN can give a metal moments that are too large, or that the real one lacks, and can choose the wrong order."], "values": {"is_altermagnet": false, "largest_spin_moment_within_a_sphere_μB": 3.31}, "structure": {"cell": {"a": 12.303, "b": 7.181, "c": 8.666, "beta": 134.37}, "sites": [["Cr", "2a", 0, 0, 0], ["Ti", "4h", 0, 0.2624, 0.5], ["Ti", "4i", 0.2585, 0, 0.0067], ["Se", "4i", 0.0343, 0, 0.3303], ["Se", "4i", 0.4573, 0, 0.6679], ["Se", "8j", 0.2098, 0.2485, 0.1702]], "relaxed_in": "r²SCAN", "starting_structure": "a calculated one from the Open Quantum Materials Database"}, "ground_state": {"method": "r²SCAN", "program": "dft", "energy_above_hull_meV_per_atom": 0, "magnetic_order": "antiferromagnetic"}, "notes_on_the_results": {"notes": ["It isn't an altermagnet, since a translation takes one spin's atoms to the other's, which makes the two spins' bands the same at every k-point. None of the orders that were searched is one."]}}